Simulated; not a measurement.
{"material": "amorphous SiO₂/largely crystalline HfO₂ with an oxide layer of 75% Ba and 25% Ag", "family": "dipole layers between amorphous silica and largely crystalline hafnia", "design": {"dopant": "Ba", "codopant": "Ag", "share": 25}, "added_cations_1e14_per_cm2": {"Ag": 1.81, "Ba": 5.44}, "method": "Learned potentials made this structure. NEP89 quenched the two films, and PET-MAD relaxed them, and then, with every mass set to 25 u, melted the middle of the stack at 5000 K, held it at 3200 K for 4.5 ps, cooled it to 1400 K in 9 ps and then to 100 K, and relaxed it. r²SCAN at 500 eV (PAW, Γ point, dipole correction) then relaxed it for up to 12 steps, towards 0.12 eV/Å. Atoms tagged 0 stayed where the potentials put them, and those tagged 2 moved as one body. The undoped stacks' and crystalline oxides' values were calculated beforehand in the DFT code, with the same PAW files. A threshold shift is the vacuum step of a blank, which is the same stack with a layer of HfO₂, less this stack's.", "check_against_measurements": "This method missed its check: for six elements, differences between mean shifts were 0.32 V off, where 0.25 was allowed and predicting no change gives 0.44. That supports a large change's direction, and not its size. The other quantities are unchecked. No measured shift was compared for Ag. No measured shift was compared for Ba.", "limits": "There is no silicon channel, gate metal or fixed charge, and the layer was put at the interface by hand. The potentials have no explicit long-range electrostatics. PET-MAD's energies favour large dipoles more than r²SCAN's do, so it probably exaggerates differences between layers. The slab's free faces can set its gap. The melt's height is fixed by an assumed volume for each oxide, which the added thickness mostly repeats.", "note": "This is one small glass. Its step scatters from glass to glass by 0.6 to 1.2 V, depending on the layer, so only the mean of many is a prediction. A state's shares are as the DFT code divides it among the atoms, and another division would give other shares.", "zero_of_the_shifts": "The blank only adds HfO₂ to HfO₂, which should shift nothing, yet its vacuum step lies 0.26 ± 0.05 V from that of the stack with no layer, for an unknown cause. So the zero of these shifts is unsure by about that much, and those from the blank were mostly more negative than the measured ones.", "threshold_shift_of_all_cells_V": {"mean": -1.365, "standard_error": 0.095, "cells": 126, "mean_from_the_stack_with_no_layer": -1.102}, "r2SCAN": {"vacuum_step_hafnia_less_silica_eV": 0.431, "slab_gap_eV": 2.715, "highest_filled_state_shares": {"Si": 0.0, "O": 0.95, "Hf": 0.05, "Ba": 0.0, "Ag": 0.0}, "lowest_empty_state_shares": {"Si": 0.05, "O": 0.45, "Hf": 0.01, "Ba": 0.04, "Ag": 0.45}, "threshold_shift_V": -2.453, "largest_force_left_eV_per_angstrom": 0.461, "dopants": {"Ag": {"effective_coordination_number": 4.95, "oxygen_bond_angstrom": 2.523, "share_of_its_oxygens_on_Si": 0.92, "share_of_its_oxygens_on_Hf": 0.33}, "Ba": {"effective_coordination_number": 5.16, "oxygen_bond_angstrom": 2.726, "share_of_its_oxygens_on_Si": 0.5, "share_of_its_oxygens_on_Hf": 0.69}}, "Si_O_Si_bridges": 41, "oxygens_on_one_Si": 14, "O_O_bonds": 0}, "structure_from_the_learned_potentials": {"cell_angstrom": [10.5, 10.5, 30.0], "elements": "Si O Si O Si O Si Si O O O Si O Si O O O Si O O O O Si O Si O O O O Si O O O O O O Si Si Si Si Si O O O O O Si O O O O O O O O O Si O O O Si Si O O O Si O Si O O Si Si O O Hf Hf O O Hf O Hf O O O O Hf Hf O Hf O Hf O O Hf O O O O O Hf O Hf O O O O Hf O O O O Hf O O Hf O O Hf Hf O O Hf O Hf Hf O Hf O O O Hf O O O Hf O O O O O O Hf Hf O O Ba O Ba Ba Ba Ba Ag Ba O Ag O O O O", "tags": "010100001111110111111101100110010010111010000111100000100001010011010010121221122121122112221112211121211111221211112211122212121221221222121222111111111111111", "positions_angstrom": [[3.743, 9.258, 7.556], [5.368, 3.753, 11.138], [0.996, 9.025, 6.714], [3.476, 1.879, 10.981], [5.669, 6.847, 7.722], [3.729, 0.395, 7.769], [1.188, 6.043, 6.395], [9.689, 3.949, 6.163], [8.566, 0.453, 15.74], [5.151, 8.2, 13.589], [1.55, 5.009, 14.793], [8.742, 1.114, 9.607], [0.618, 8.833, 10.757], [1.83, 5.23, 10.668], [6.398, 7.084, 9.147], [7.523, 3.614, 12.723], [3.451, 3.47, 13.799], [9.525, 1.593, 15.085], [0.377, 4.652, 10.167], [8.869, 10.168, 10.267], [5.945, 5.698, 12.951], [1.7, 4.874, 12.256], [3.985, 4.706, 6.516], [9.275, 1.872, 13.439], [2.662, 4.828, 13.615], [5.349, 4.508, 5.59], [6.988, 3.467, 7.424], [8.874, 2.208, 10.816], [5.383, 0.11, 14.592], [10.188, 5.199, 8.829], [9.614, 4.097, 7.79], [1.03, 4.433, 17.359], [8.946, 6.193, 9.113], [3.477, 3.138, 6.754], [1.93, 6.801, 10.215], [4.702, 2.614, 8.836], [6.481, 4.607, 11.912], [9.521, 9.027, 11.229], [4.109, 3.149, 10.28], [4.295, 1.884, 7.452], [8.117, 2.107, 12.29], [2.595, 9.152, 6.406], [4.532, 5.652, 7.766], [8.241, 4.316, 5.458], [0.747, 9.041, 8.325], [3.065, 4.393, 10.051], [4.978, 6.615, 13.892], [8.392, 7.838, 10.947], [9.538, 9.333, 12.782], [8.18, 1.117, 6.42], [0.695, 7.567, 6.047], [9.844, 1.242, 8.429], [0.072, 10.287, 6.226], [0.232, 5.026, 5.577], [3.464, 6.224, 13.492], [2.716, 5.594, 5.991], [6.854, 4.629, 6.272], [5.634, 1.477, 6.639], [7.288, 1.22, 8.83], [6.94, 1.068, 12.276], [9.772, 1.103, 6.778], [1.24, 5.639, 16.291], [5.046, 8.304, 7.219], [3.22, 8.6, 8.949], [7.394, 5.392, 10.871], [7.74, 6.691, 10.019], [6.85, 6.189, 6.782], [1.616, 8.284, 9.556], [0.929, 5.877, 8.006], [10.278, 2.436, 5.979], [4.27, 9.552, 14.143], [7.044, 1.832, 7.334], [10.18, 6.77, 18.996], [3.057, 3.065, 22.529], [5.174, 1.303, 18.886], [1.808, 6.557, 24.116], [5.912, 4.811, 24.54], [3.425, 10.054, 12.859], [2.988, 9.959, 20.401], [0.662, 4.808, 24.542], [1.809, 3.059, 24.116], [9.214, 3.083, 15.72], [8.307, 3.058, 22.53], [6.529, 10.069, 19.278], [7.171, 8.167, 20.895], [9.72, 8.307, 23.012], [7.059, 3.059, 24.116], [7.609, 8.308, 16.004], [6.536, 6.802, 16.873], [0.664, 8.308, 24.536], [4.471, 8.311, 23.011], [5.586, 10.061, 22.726], [6.582, 2.564, 19.75], [5.464, 4.403, 19.393], [9.676, 4.84, 20.919], [0.664, 1.309, 24.539], [8.306, 6.562, 22.529], [9.08, 1.288, 20.83], [3.583, 10.427, 18.424], [7.398, 9.934, 17.195], [3.105, 4.812, 24.488], [8.577, 6.623, 20.29], [0.334, 6.556, 22.726], [4.339, 4.77, 20.859], [5.207, 6.226, 18.544], [4.339, 8.453, 20.858], [8.231, 9.959, 20.449], [1.118, 10.399, 19.925], [0.337, 3.059, 22.726], [3.055, 10.058, 22.528], [5.301, 8.537, 17.486], [9.721, 4.807, 23.013], [2.317, 8.134, 19.246], [7.308, 5.014, 20.063], [3.088, 8.624, 17.268], [3.258, 9.125, 15.346], [8.356, 1.313, 24.487], [1.808, 10.058, 24.113], [0.353, 8.729, 18.985], [4.242, 1.035, 20.733], [7.56, 7.384, 18.592], [9.722, 1.31, 23.012], [5.913, 1.309, 24.541], [7.057, 6.56, 24.115], [8.424, 3.202, 20.378], [3.106, 8.309, 24.486], [5.744, 8.036, 19.512], [3.105, 1.311, 24.481], [9.677, 8.496, 20.824], [8.353, 4.81, 24.484], [4.471, 4.81, 23.012], [1.158, 9.383, 17.239], [8.356, 8.31, 24.488], [8.305, 10.061, 22.53], [9.325, 4.469, 17.153], [5.585, 3.06, 22.727], [3.056, 6.56, 22.529], [5.914, 8.312, 24.539], [4.404, 3.039, 18.259], [0.332, 10.058, 22.726], [7.442, 5.013, 16.984], [4.473, 1.309, 23.01], [7.059, 10.06, 24.117], [5.585, 6.561, 22.725], [2.243, 6.816, 16.698], [1.807, 1.47, 12.852], [9.417, 3.182, 18.641], [1.883, 5.575, 20.223], [10.424, 8.704, 15.106], [5.608, 2.564, 15.216], [5.137, 10.407, 10.997], [7.392, 9.633, 13.75], [1.194, 1.621, 17.841], [10.161, 6.092, 16.028], [9.781, 4.578, 13.854], [6.211, 1.022, 17.156], [0.557, 1.172, 15.238], [5.307, 6.212, 15.396], [9.045, 9.868, 18.482]]}, "structure_after_r2SCAN": {"cell_angstrom": [10.5, 10.5, 30.0], "elements": "Si O Si O Si O Si Si O O O Si O Si O O O Si O O O O Si O Si O O O O Si O O O O O O Si Si Si Si Si O O O O O Si O O O O O O O O O Si O O O Si Si O O O Si O Si O O Si Si O O Hf Hf O O Hf O Hf O O O O Hf Hf O Hf O Hf O O Hf O O O O O Hf O Hf O O O O Hf O O O O Hf O O Hf O O Hf Hf O O Hf O Hf Hf O Hf O O O Hf O O O Hf O O O O O O Hf Hf O O Ba O Ba Ba Ba Ba Ag Ba O Ag O O O O", "tags": "010100001111110111111101100110010010111010000111100000100001010011010010121221122121122112221112211121211111221211112211122212121221221222121222111111111111111", "positions_angstrom": [[3.743, 9.258, 7.556], [5.346, 3.617, 11.134], [0.996, 9.025, 6.714], [3.425, 1.752, 10.912], [5.669, 6.847, 7.722], [3.729, 0.395, 7.769], [1.188, 6.043, 6.395], [9.689, 3.949, 6.163], [8.419, 0.592, 15.699], [5.021, 8.145, 13.498], [1.869, 4.625, 14.897], [8.729, 1.026, 9.592], [0.502, 8.674, 10.703], [1.807, 5.196, 10.701], [6.398, 7.084, 9.147], [7.492, 3.566, 12.652], [3.532, 3.314, 13.44], [9.535, 1.65, 15.131], [0.367, 4.633, 10.154], [8.779, 10.01, 10.091], [5.958, 5.737, 12.735], [1.599, 4.852, 12.283], [3.985, 4.706, 6.516], [9.317, 1.998, 13.489], [2.71, 4.662, 13.516], [5.349, 4.508, 5.59], [6.988, 3.467, 7.424], [8.888, 2.045, 10.853], [4.681, 0.216, 13.84], [10.188, 5.199, 8.829], [9.614, 4.097, 7.79], [1.151, 4.471, 17.441], [8.946, 6.193, 9.113], [3.477, 3.138, 6.754], [1.97, 6.753, 10.203], [4.702, 2.614, 8.836], [6.464, 4.531, 11.815], [9.439, 8.974, 11.174], [4.064, 3.06, 10.294], [4.295, 1.884, 7.452], [8.155, 2.06, 12.338], [2.595, 9.152, 6.406], [4.532, 5.652, 7.766], [8.241, 4.316, 5.458], [0.747, 9.041, 8.325], [3.031, 4.32, 10.112], [4.958, 6.534, 13.745], [8.328, 7.731, 11.034], [9.476, 9.492, 12.664], [8.18, 1.117, 6.42], [0.695, 7.567, 6.047], [9.844, 1.242, 8.429], [0.072, 10.287, 6.226], [0.232, 5.026, 5.577], [3.463, 6.087, 13.361], [2.716, 5.594, 5.991], [6.854, 4.629, 6.272], [5.634, 1.477, 6.639], [7.288, 1.22, 8.83], [7.01, 0.982, 12.461], [9.772, 1.103, 6.778], [1.456, 5.494, 16.214], [5.046, 8.304, 7.219], [3.22, 8.6, 8.949], [7.354, 5.231, 10.694], [7.718, 6.629, 10.02], [6.85, 6.189, 6.782], [1.609, 8.243, 9.568], [0.929, 5.877, 8.006], [10.278, 2.436, 5.979], [3.838, 9.341, 13.797], [7.044, 1.832, 7.334], [9.899, 6.481, 18.668], [2.886, 2.96, 22.373], [4.998, 1.204, 18.715], [1.638, 6.452, 23.96], [5.741, 4.707, 24.383], [2.901, 9.456, 12.484], [2.819, 9.846, 20.258], [0.491, 4.703, 24.386], [1.638, 2.955, 23.959], [9.5, 3.118, 15.863], [8.136, 2.954, 22.374], [6.412, 10.019, 19.139], [6.99, 8.054, 20.753], [9.549, 8.203, 22.855], [6.888, 2.955, 23.96], [7.48, 8.352, 15.8], [6.482, 6.75, 16.721], [0.493, 8.203, 24.38], [4.3, 8.207, 22.855], [5.415, 9.956, 22.57], [6.436, 2.479, 19.533], [5.293, 4.295, 19.228], [9.486, 4.77, 20.787], [0.493, 1.205, 24.382], [8.135, 6.458, 22.373], [8.91, 1.184, 20.668], [3.395, 10.338, 18.287], [7.316, 9.889, 17.097], [2.934, 4.708, 24.332], [8.374, 6.507, 20.15], [0.164, 6.451, 22.57], [4.183, 4.697, 20.687], [5.202, 6.12, 18.344], [4.169, 8.355, 20.679], [8.113, 9.845, 20.29], [0.932, 10.211, 19.764], [0.166, 2.955, 22.569], [2.884, 9.954, 22.372], [5.123, 8.456, 17.328], [9.55, 4.703, 22.856], [2.142, 7.981, 19.078], [7.143, 4.922, 19.869], [2.985, 8.561, 17.108], [3.01, 9.062, 15.156], [8.185, 1.208, 24.331], [1.636, 9.953, 23.957], [0.208, 8.562, 18.8], [4.07, 0.93, 20.563], [7.44, 7.494, 18.409], [9.55, 1.206, 22.856], [5.742, 1.205, 24.385], [6.886, 6.456, 23.958], [8.262, 3.104, 20.233], [2.935, 8.205, 24.33], [5.593, 7.969, 19.349], [2.934, 1.207, 24.325], [9.533, 8.305, 20.622], [8.182, 4.706, 24.328], [4.3, 4.706, 22.856], [0.994, 9.2, 17.078], [8.185, 8.206, 24.332], [8.134, 9.957, 22.374], [9.49, 4.69, 17.3], [5.414, 2.956, 22.571], [2.885, 6.456, 22.373], [5.743, 8.208, 24.382], [4.232, 2.937, 18.113], [0.162, 9.954, 22.57], [7.648, 5.157, 16.758], [4.302, 1.205, 22.854], [6.888, 9.955, 23.961], [5.414, 6.457, 22.568], [2.463, 6.679, 16.56], [1.779, 1.282, 12.859], [9.386, 3.19, 18.596], [1.728, 5.441, 20.154], [10.383, 8.671, 14.894], [5.558, 2.322, 14.875], [5.074, 10.339, 11.136], [7.162, 9.629, 13.859], [0.988, 1.534, 17.8], [10.429, 6.014, 15.802], [9.734, 4.63, 13.991], [5.944, 0.821, 16.925], [0.497, 0.977, 15.205], [5.341, 6.088, 15.217], [8.969, 9.824, 18.356]]}, "run_times": ["melt and quench of 2 cells with the learned potential PET-MAD, 64 runs (159 atoms): 2,078 to 5,082 s each on 4 vCPUs (AMD EPYC, Intel Xeon).", "r²SCAN relaxation, 126 runs (159 atoms): 127 to 819 s each on 16 vCPUs (AMD EPYC, Intel Xeon).", "HSE06 single point, 4 runs (159 atoms): 568 to 1,014 s each on 16 vCPUs (AMD EPYC, Intel Xeon)."]}